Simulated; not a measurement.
{"formula": "CoPdSe4", "space_group": "P2_1/c", "property": "electric field gradients and quadrupole couplings", "method": {"name": "r²SCAN", "program": "dft", "known_error": "In our tests on 74 crystals, none a known magnet or with a U, 83 quadrupole couplings lay typically 10% from the measured ones, but small ones can be far off, and in four salts with nearly degenerate d orbitals Fe's Mössbauer splittings were mostly 1.6 to 3 times too large."}, "notes": ["The gradients are for atoms at rest. Vzz is the tensor's principal value of largest size. A coupling is the size of eQVzz/h, for the isotope's tabulated quadrupole moment Q (Stone, IAEA, INDC(NDS)-0833, 2021). A site's number counts its element's sites in the structure's order.", "The gradients are those of the magnetic state, whose order, uneven filling of the orbitals or slight distortion can give a site a gradient or an asymmetry that the structure's symmetry forbids. Where it makes a site's atoms differ, the largest is given. An NQR line leaves out the hyperfine field of that order, which would split it.", "The remaining notes are on the crystal's structure and ground state.", "Without a U, r²SCAN can turn an insulating sulfide or selenide with moments into a metal, as r²SCAN did GaV₄S₈ in our tests, though most such metals had no gap in HSE06 either.", "r²SCAN can give a metal moments that are too large, or that the real one lacks, and can choose the wrong order."], "caution": "Some of these results are doubtful; see the notes after them.", "values": {"sites": {"Co": {"Vzz_1e21_V_per_m2": -1.29, "asymmetry": 0.91, "Vzz_axis": "at 55° to its shortest bond (to Se)", "isotope": "59Co", "quadrupole_coupling_size_MHz": 13.1, "highest_NQR_line_MHz": 2.56}, "Pd": {"Vzz_1e21_V_per_m2": null}, "Se1": {"Vzz_1e21_V_per_m2": 34.8, "asymmetry": 0.38}, "Se2": {"Vzz_1e21_V_per_m2": 32.4, "asymmetry": 0.42}}}, "structure": {"cell": {"a": 6.012, "b": 6.114, "c": 6.131, "beta": 89.84}, "sites": [["Co", "2a", 0, 0, 0], ["Pd", "2d", 0.5, 0, 0.5], ["Se", "4e", 0.106, 0.1191, 0.6178], ["Se", "4e", 0.3757, 0.6088, 0.6075]], "relaxed_in": "r²SCAN", "starting_structure": "a calculated one, made by putting other elements into a structure from the Materials Project or the Crystallography Open Database and relaxing it with the learned potential PET-OMat"}, "ground_state": {"method": "r²SCAN", "program": "dft", "energy_above_hull_meV_per_atom": 45, "magnetic_order": "ferromagnetic", "kind_of_order_is_decided_in_this_method": false}, "notes_on_the_results": {"notes": ["In 10²¹ V/m², Vzz comes out as +2.76 (asymmetry 0.81) at Pd. That isn't given as a value, since it's what is left of large parts that cancel, on which our codes have disagreed.", "By Löwdin's projections, Co's d orbitals hold 7.79 electrons, and dxy + dx²−y² − (dxz + dyz)/2 − dz² is −0.06, with z along the axis of Vzz. These counts move charge from anions to cations, so they compare only between sites with like neighbours, and to about 0.03 electron. A positive imbalance makes Vzz more positive, but uneven p orbitals, which aren't counted, often outweigh it.", "At Se1 and Se2, a coarser mesh of k-points may change the gradient by up to a quarter, or by 0.04 × 10²¹ V/m² where it is small.", "Where the asymmetry is near 1, Vzz's sign and axis say little.", "The remaining notes are on the crystal's structure and ground state.", "The magnetic order is undecided, since the lowest states are too close to rank with confidence."]}, "run_times": {"this_property": ["r²SCAN single point with electric field gradients, 2 runs (12 atoms, spin-polarised): 1.8 min (392 k-points) and 5.5 min (896 k-points) on 16 vCPUs (Intel Xeon).", "r²SCAN single point (12 atoms, 392 k-points, spin-polarised): 2.7 min on 16 vCPUs (Intel Xeon).", "Together these used 2.7 vCPU-hours."]}}